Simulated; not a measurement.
{"formula": "Ba2ZnO3", "space_group": "C2/c", "property": "point defect", "of": {"defect": "Ba vacancy", "site": ["Ba", "8f", 0.2336, 0.2051, 0.3474]}, "method": {"name": "r²SCAN supercell at one k-point, searched from several starting structures in PBEsol, corrected for its size, and set against HSE06's band edges", "program": "VASP 6.6.1, with our DFT code for the band edges and the permittivity, and pydefect 0.10.1 for the correction", "known_error": "This sort of defect wasn't checked systematically, but donors' levels deeper than 0.1 eV were 0.4 eV from measured ones on average, and anion vacancies' 0.6 eV, and localised holes were up to 0.8 eV too deep; formation energies were 0.5 eV off for Schottky and Frenkel pairs, nearly all in halides, and a like calculation of neutral oxygen vacancies was 0.8 eV off."}, "notes": ["At a charge of 0 or above, the vacancy's holes can bond the anions around it in many ways. So further starting structures brought those anions together, or moved one towards the empty site. The most promising new structures, if any, were also relaxed in r²SCAN, and count where it finds them clearly lower. A still lower one isn't ruled out.", "The remaining notes are on the crystal's structure and ground state.", "The gap in r²SCAN is typically 20 to 30% too narrow, by our tests."], "caution": "Some of these results are doubtful; see the notes after them.", "values": {"host_band_gap_eV": 4.41, "stable_charges": [0, -1, -2], "further_charges_may_be_stable": true, "transition_levels": [{"charges": "0/-1", "above_valence_band_eV": null, "below_conduction_band_eV": null}, {"charges": "-1/-2", "above_valence_band_eV": 0.95, "below_conduction_band_eV": 3.46, "kind": "hole localised at the defect"}], "formation_energy_with_fermi_level_at_valence_band_top_eV": {"0": null, "-1": 3.34, "-2": 4.29}, "formation_energy_with_fermi_level_in_mid_gap_eV": -0.12, "growth_for_these_energies": {"favours_the_defect": "most", "chemical_potentials_from_elements_at_0_K_eV": {"Ba": -4.59}, "in_equilibrium_with": ["O₂ gas at 1000 K and 1 bar", "solid BaZnO₂ from the Materials Project"]}, "opposite_growth": {"chemical_potentials_from_elements_at_0_K_eV": {"Ba": -1.9}, "in_equilibrium_with": ["solid BaO from the Materials Project", "solid BaZn₁₃ from the Materials Project"], "adds_to_formation_energy_eV": 2.68}, "unpaired_electrons": {"-1": 1, "-2": 0}}, "structure": {"cell": {"a": 5.849, "b": 11.374, "c": 12.585, "beta": 93.29}, "sites": [["Ba", "8f", 0.2336, 0.2051, 0.3474], ["Ba", "8f", 0.2409, 0.1037, 0.925], ["Zn", "8f", 0.2294, 0.4983, 0.8362], ["O", "4e", 0, 0.003, 0.25], ["O", "4e", 0, 0.4063, 0.25], ["O", "8f", 0.1818, 0.3297, 0.8669], ["O", "8f", 0.2271, 0.0985, 0.5352]], "relaxed_in": "r²SCAN", "starting_structure": "a measured one from the Crystallography Open Database"}, "ground_state": {"method": "r²SCAN", "program": "our DFT code", "energy_above_hull_meV_per_atom": 0, "magnetic_order": "none"}, "notes_on_the_results": {"notes": ["Charges from +2 to −2 were calculated, in a supercell of 72 atoms whose images lie 10.5 Å apart. There, at one mean-value k-point, away from Γ, VASP relaxed 32 defect structures with PBEsol, and then, with r²SCAN, the best at each charge that the defect held. A relaxation stops, often at its first step in the second functional, once it is predicted to gain under 4 meV more in the first or 8 meV in the second, and that gain is counted. One that runs out of steps may have up to 50 meV left. The size correction (after Kumagai and Oba) uses a static permittivity of 17 to 22 by axis. Of two sites it is on the one that is lowest at a charge of −2, by 0.27 eV in PBEsol. Its other charges were started only there, and on another site its levels may differ.", "Aligned by the mean electrostatic potential, HSE06's valence-band top lies 0.81 eV below r²SCAN's, and its conduction-band bottom 0.21 eV above r²SCAN's, whose gap is 3.39 eV with the supercell's settings. Unless it is said below, a deep level stays put while those edges move, so its depth changes by that edge's shift.", "The level (0/−1) isn't given: a further hole may well be held like the one before it, but this method can't show how deeply. At the level (−1/−2) the hole is localised on a pair of O that were 3.01 Å apart. Its energy is taken from the orbital that it empties, in the distorted cell with that orbital filled, since r²SCAN would spread it out, and moves with the valence-band top from r²SCAN to HSE06. In our tests holes that spread this far over their neighbours came out 0.2 to 0.3 eV too deep in a cell of the usual size. It isn't known whether the defect can turn positive.", "At a charge of −2, its 6 nearest O (at first 2.65 to 2.91 Å away) move by 0.1 to 0.4 Å outwards. At a charge of −1 the defect has the localised hole. It is shared by two O, which close from 3.01 to 2.81 Å and hold 25% and 22% of its orbital.", "At a charge of 0 it or the atoms near it can rearrange, but the best such structure that was found misses being stable by 0.30 eV where it comes nearest: its 6 nearest O (at first 2.65 to 2.91 Å away) move by up to 0.5 Å outwards and 0.6 Å inwards, and two O have formed a bond of 1.56 Å.", "The following capture's numbers are only for information, and aren't settled, since the carrier is loosely trapped, and in GaN such a one's emission came out 0.8 eV too low. At a charge of −1 the defect can capture an electron from the conduction-band bottom, which frees 3.46 eV. The atoms then move, by 2.2 amu^½ Å in mass-weighted distance, and give 0.64 eV to phonons, so the emission peaks at 2.82 eV. Of that relaxation, 0.32 eV is the correction for the cell's size, mostly for the ions' polarisation beyond it. The motion and its forces are only those within the cell. By the forces that set off that motion, the phonons' mean energy is 53 meV, and so the Huang–Rhys factor is 12. That makes the band 0.43 eV wide at half its height in the cold, and 0.49 eV at 300 K. The two states' parabolas cross 3.1 eV up, which is the classical barrier to capture without light. Any error in HSE06's gap passes into these energies.", "These further numbers aren't settled. By r²SCAN's own states, at +2, +1, 0, −1 and −2, without the trapped one, (0/−2) lies 0.37 eV above the valence-band top, and the metastable (0/−1) lies 0.44 eV above the valence-band top. A carrier in a wide orbital is counted from its band edge there, and moves with it from r²SCAN to HSE06. The energy of so spread a hole depends on the cell. At its one k-point, the perfect crystal's highest filled level lies 0.01 eV below the valence-band top.", "By this method a hole also traps itself in the perfect crystal, by 0.38 eV, so no more than the rest of its depth binds it to the defect.", "These numbers aren't settled, and are only for information. With the Fermi level at the valence-band top, the formation energy came out at 3.25 eV or less at a charge of 0. A bound isn't a run's energy, but that of the next charge with a weakly bound carrier added.", "With the Fermi level at the valence-band top, the formation energy is 3.62 eV at a charge of +2 and 5.89 eV at +1. By these runs those charges are never stable, and in a larger cell the defect may not keep them.", "O₂ is taken as no richer than at 1000 K and 1 bar, and all else is at 0 K. With the Fermi level less than 2.26 eV below the conduction-band bottom its energy is below zero, so it would form until it had pushed the Fermi level back.", "HSE06 often makes so wide a gap too narrow, by a few tenths of an eV or, in the widest, by over 2 eV, so levels may lie further from one edge or both than is given, and one just inside the true gap may be missed. The edges' error also passes into the formation energies of charged states, and of those with a shallow or localised carrier."]}, "run_times": {"this_property": ["Our DFT code, r²SCAN single point (24 atoms, 24 k-points): 13 s on 4 vCPUs (AMD EPYC).", "Our DFT code, HSE06 single point with band energies (24 atoms, 20 k-points, bands at 1 k-point): 2.6 min on 16 vCPUs (AMD EPYC).", "Our DFT code, r²SCAN single point with band energies (24 atoms, 50 k-points, bands at 4 k-points): 10 s on 16 vCPUs (AMD EPYC).", "Our DFT code, r²SCAN DFPT Γ-point phonons, permittivity and Born charges with their ground state (24 atoms, 24 k-points, further k-points of its own for the field's response): 72 s on 16 vCPUs (AMD EPYC).", "pydefect, finite-size charge corrections, 36 runs: 2 to 6 s each on 4 vCPUs, summing to 1.7 min.", "Its runs, timed or not, include those on the perfect crystal, and any on an element, but not those behind its hull of competing phases."]}}